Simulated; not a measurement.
{"formula": "GaSF", "space_group": "P3m1", "property": "band gap under pressure", "method": {"name": "r²SCAN+rVV10, from cells of slightly less and more volume with the shape and atoms relaxed, at 0 K", "program": "dft", "known_error": "In our tests of r²SCAN on nine mostly stiff crystals without moments, the gap's dE/d ln V was on average 1.0 eV from the measured one and its dE/dP 7 meV per GPa, though a soft crystal's error per GPa can be many times that."}, "notes": ["Its molecules, chains or layers are only weakly bound to one another, so the modulus, and any slope per GPa, is rough.", "The remaining notes are on the crystal's structure and ground state.", "The gap in r²SCAN+rVV10 is typically 20 to 30% too narrow, by our tests."], "structure": {"cell": {"a": 3.634, "c": 4.999}, "sites": [["Ga", "1a", 0, 0, 0], ["S", "1b", "1/3", "2/3", 0.1831], ["F", "1a", 0, 0, 0.6484]], "relaxed_in": "r²SCAN+rVV10", "starting_structure": "a calculated one from the Alexandria database"}, "values": {"gap_slope_with_pressure_meV_per_GPa": 41.1, "gap_slope_with_log_volume_eV": -1.42, "least_direct_gap_slope_with_log_volume_eV": -1.91, "hydrostatic_bulk_modulus_GPa": 34.6}, "ground_state": {"method": "r²SCAN+rVV10", "program": "dft", "energy_above_hull_meV_per_atom": 139, "band_gap_eV": 3.8, "magnetic_order": "none"}, "notes_on_the_results": {"notes": ["With 2% less and more volume (steps of 0.02 in ln V), and the shape and atoms relaxed, the pressure changes by +0.76 and −0.62 GPa, which is a bulk modulus of 34.6 GPa. Each 1% of volume changes a by 0.14% and c by 0.72%.", "The r²SCAN+rVV10 gap changes by +28 meV when squeezed and by −28 meV when stretched, so dE/d ln V is −1.42 eV and dE/dP is 41.1 meV per GPa.", "The least direct gap changes by +40 meV when squeezed and by −37 meV when stretched, so its dE/d ln V is −1.91 eV and its dE/dP is 55.4 meV per GPa."]}, "run_times": {"this_property": ["r²SCAN+rVV10 relaxation in a fixed cell, 5 runs (3 atoms, 800 k-points): from 7 s (1 step) to 16 s (4 steps) on 4 vCPUs (Intel Xeon), summing to 53 s.", "r²SCAN+rVV10 single point with band energies, 3 runs (3 atoms, 240 k-points, bands at 62 k-points): 4 s each on 4 vCPUs (Intel Xeon), summing to 12 s.", "Together these used 4.3 vCPU-minutes."]}}